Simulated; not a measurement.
{"formula": "BiIrSe", "space_group": "P2_13", "property": "band gap under pressure", "method": {"name": "r²SCAN, from cells of slightly less and more volume with the shape and atoms relaxed, at 0 K", "program": "dft", "known_error": "In our tests of r²SCAN on nine mostly stiff crystals without moments, the gap's dE/d ln V was on average 1.0 eV from the measured one and its dE/dP 7 meV per GPa, though a soft crystal's error per GPa can be many times that."}, "notes": ["The slopes leave out spin–orbit coupling, which can change them.", "The remaining notes are on the crystal's structure and ground state.", "Without spin–orbit coupling, the gap in r²SCAN of a compound of Pb, Bi or Po can be far wider than the real one, as it is in PbTe and Bi₂Te₃.", "With spin–orbit coupling a gap in r²SCAN is usually too narrow, so it needn't be nearer the real one than the gap without."], "structure": {"cell": {"a": 6.345}, "sites": [["Bi", "4a", 0.3703, 0.3703, 0.3703], ["Ir", "4a", 0.0131, 0.0131, 0.0131], ["Se", "4a", 0.6208, 0.6208, 0.6208]], "relaxed_in": "r²SCAN", "starting_structure": "a calculated one from the Materials Project"}, "values": {"gap_slope_with_pressure_meV_per_GPa": 17.6, "gap_slope_with_log_volume_eV": -2.26, "least_direct_gap_slope_with_log_volume_eV": -1.27, "hydrostatic_bulk_modulus_GPa": 128}, "ground_state": {"method": "r²SCAN", "program": "dft", "energy_above_hull_meV_per_atom": 0, "band_gap_eV": 0.8, "band_gap_with_spin_orbit_eV": 0.64, "magnetic_order": "none"}, "notes_on_the_results": {"notes": ["With 2% less and more volume (steps of 0.02 in ln V), and the shape and atoms relaxed, the pressure changes by +2.70 and −2.44 GPa, which is a bulk modulus of 128 GPa.", "The r²SCAN gap changes by +46 meV when squeezed and by −44 meV when stretched, so dE/d ln V is −2.26 eV and dE/dP is 17.6 meV per GPa.", "The least direct gap changes by +25 meV when squeezed and by −25 meV when stretched, so its dE/d ln V is −1.27 eV and its dE/dP is 9.9 meV per GPa."]}, "run_times": {"this_property": ["r²SCAN relaxation in a fixed cell, 3 runs (12 atoms, 250 k-points): from 36 s to 52 s (both of those: 5 steps) on 16 vCPUs, summing to 2.3 min.", "r²SCAN single point with band energies, 3 runs (12 atoms, 5×5×5 k-mesh, bands at 34 k-points): 62 to 65 s each on 4 vCPUs (Intel Xeon), summing to 3.2 min.", "Together these used 50 vCPU-minutes."]}}